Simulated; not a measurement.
{"formula": "C7H14BiNO2S2", "space_group": "P2_1", "property": "band gap under pressure", "method": {"name": "r²SCAN+rVV10, from cells of slightly less and more volume with the shape and atoms relaxed, at 0 K", "program": "dft", "known_error": "In our tests of r²SCAN on nine mostly stiff crystals without moments, the gap's dE/d ln V was on average 1.0 eV from the measured one and its dE/dP 7 meV per GPa, though a soft crystal's error per GPa can be many times that."}, "notes": ["Its molecules, chains or layers are only weakly bound to one another, so the modulus, and any slope per GPa, is rough.", "The slopes leave out spin–orbit coupling, which can change them.", "The remaining notes are on the crystal's structure and ground state.", "Without spin–orbit coupling, the gap in r²SCAN+rVV10 of a compound of Pb, Bi or Po can be far wider than the real one, as it is in PbTe and Bi₂Te₃.", "With spin–orbit coupling a gap in r²SCAN+rVV10 is usually too narrow, so it needn't be nearer the real one than the gap without."], "structure": {"cell": {"a": 8.736, "b": 7.264, "c": 9.14, "beta": 110.17}, "sites": [["N", "2a", 0.1031, 0.0028, 0.255], ["H", "2a", 0.0063, 1.0381, 0.0097], ["H", "2a", 0.0125, 0.9205, 0.6458], ["H", "2a", 0.0383, 0.5892, 0.6154], ["H", "2a", 0.0289, 0.789, 0.37], ["H", "2a", 0.0906, 0.3127, 0.8307], ["H", "2a", 0.1077, 0.3892, 0.2356], ["H", "2a", 0.1104, 0.7171, 0.2252], ["H", "2a", 0.1168, 0.6521, 0.8142], ["H", "2a", 0.1819, 0.1725, 0.1065], ["H", "2a", 0.202, 0.931, 0.0837], ["H", "2a", 0.3815, 0.8055, 0.9694], ["H", "2a", 0.3668, 0.0868, 0.8012], ["H", "2a", 0.4175, 0.2659, 0.0272], ["H", "2a", 0.4596, 0.4651, 0.9379], ["Bi", "2a", 0.3987, 0.0384, 0.4374], ["C", "2a", 0.0044, 0.6412, 0.7122], ["C", "2a", 0.0338, 0.8182, 0.2546], ["C", "2a", 0.0748, 0.3283, 0.3298], ["C", "2a", 0.1243, 0.0384, 0.1042], ["C", "2a", 0.3935, 0.5649, 0.2047], ["C", "2a", 0.4543, 0.9753, 0.8107], ["C", "2a", 0.491, 0.8719, 0.9631], ["O", "2a", 0.2636, 0.5595, 0.0946], ["O", "2a", 0.4111, 0.6494, 0.3344], ["S", "2a", 0.2548, 0.3185, 0.507], ["S", "2a", 0.3558, 0.8205, 0.646]], "relaxed_in": "r²SCAN+rVV10", "starting_structure": "a measured one from the Crystallography Open Database"}, "values": {"gap_slope_with_pressure_meV_per_GPa": -103, "gap_slope_with_log_volume_eV": 1.36, "least_direct_gap_slope_with_log_volume_eV": 1.11, "hydrostatic_bulk_modulus_GPa": 13.2}, "ground_state": {"method": "r²SCAN+rVV10", "program": "dft", "energy_above_hull_meV_per_atom": 139, "band_gap_eV": 3.4, "band_gap_with_spin_orbit_eV": 2.77, "magnetic_order": "none"}, "notes_on_the_results": {"notes": ["With 2% less and more volume (steps of 0.02 in ln V), and the shape and atoms relaxed, the pressure changes by +0.29 and −0.24 GPa, which is a bulk modulus of 13.2 GPa. Each 1% of volume changes a by 0.28%, b by 0.27% and c by 0.53%, and the angles too.", "The r²SCAN+rVV10 gap changes by −27 meV when squeezed and by +27 meV when stretched, so dE/d ln V is 1.36 eV and dE/dP is −103.2 meV per GPa.", "The least direct gap changes by −23 meV when squeezed and by +21 meV when stretched, so its dE/d ln V is 1.11 eV and its dE/dP is −84.3 meV per GPa.", "The remaining notes are on the crystal's structure and ground state.", "Its volume ends 6% smaller than in the measured structure from which it began. The calculation leaves out thermal and zero-point expansion."]}, "run_times": {"this_property": ["r²SCAN+rVV10 relaxation in a fixed cell, 9 runs (54 atoms, 72 k-points): from 28 s (1 step) to 4.3 min (11 steps) on 16 vCPUs (Intel Xeon), summing to 20 min.", "r²SCAN+rVV10 single point with band energies, 3 runs (54 atoms, 24 k-points, bands at 46 k-points): 27 to 34 s each on 16 vCPUs (Intel Xeon), summing to 90 s.", "Together these used 5.8 vCPU-hours."]}}